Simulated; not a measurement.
{"formula": "ZnO", "space_group": "P3m1", "property": "lattice thermal conductivity", "of": {"temperature_K": 600}, "method": {"name": "the phonons' Boltzmann equation with three-phonon, four-phonon and isotope scattering, and wave-like tunnelling between branches, on forces from r²SCAN", "program": "The DFT code, phono3py 4.13 and FourPhonon 1.3, with our own scripts for the force constants", "known_error": "In our tests near 300 K, some in PBEsol, crystals that were too anharmonic for this method or had imaginary modes came out at 0.3 to 4 times the measured value."}, "notes": ["An element's sites are numbered in the order in which the structure lists them.", "Wavevectors q are in the reciprocal axes of the conventional cell.", "The remaining notes are on the crystal's structure and ground state.", "The gap of an oxide of Zn, Cd, In or tetravalent Sn in r²SCAN is often half the real one."], "caution": "Some of these results are doubtful; see the notes after them.", "structure": {"cell": {"a": 3.229, "c": 15.686}, "sites": [["Zn", "1a", 0, 0, 0], ["Zn", "1a", 0, 0, 0.3334], ["Zn", "1a", 0, 0, 0.6665], ["Zn", "1b", "1/3", "2/3", 0.1669], ["Zn", "1b", "1/3", "2/3", 0.4999], ["Zn", "1c", "2/3", "1/3", 0.8334], ["O", "1a", 0, 0, 0.1261], ["O", "1a", 0, 0, 0.4592], ["O", "1a", 0, 0, 0.7927], ["O", "1b", "1/3", "2/3", 0.2927], ["O", "1b", "1/3", "2/3", 0.6258], ["O", "1c", "2/3", "1/3", 0.9592]], "relaxed_in": "r²SCAN", "starting_structure": "a calculated one from the Alexandria database"}, "values": {"conductivity_W_per_m_K": null}, "ground_state": {"method": "r²SCAN", "program": "dft", "energy_above_hull_meV_per_atom": 0, "magnetic_order": "none"}, "notes_on_the_results": {"notes": ["The conductivity isn't settled, since in displacements as large as thermal motion's at 600 K the cubic forces are 31.9% of the harmonic ones, and we trust force constants of the lattice at rest only up to 30%. Its phonons' widths are on average 1.9% of their frequencies. The fitted force constants give no imaginary phonon.", "The solution itself came to 14.8 W/(m K), as a mean over directions. That and the figures below may be far off, and count as no values. In our tests, crystals that were too anharmonic mostly came out at 0.4 to 0.9 times their measured conductivities, but CuI at 4 times. The force constants were fitted to the forces in 118 randomly displaced supercells, with Born charges found by perturbation theory with r²SCAN.", "By direction, the solution came to 15.4 W/(m K) in the plane of a and b, and 13.8 along c.", "The heat capacity is 3.30 MJ/(m³ K). In displacements as large as classical thermal motion's, the cubic forces are 32% of the harmonic ones. The strongest bonds set that figure, which says little of a loosely held atom. Over all the modes, most of which carry little heat, the phonons' widths are on average 1.9% of their frequencies. Four-phonon collisions make 26% of the scattering of those that carry the heat.", "Half of the heat is carried by phonons below 75 cm⁻¹, and nine tenths below 175, in a spectrum that reaches 563 and whose widest gap runs from 265 to 382. Half is carried by free paths of over 40 nm, in modes that hold 1.8% of the heat capacity. Half is carried by phonons that are faster than 2.7 km/s, and half by those that live longer than 14 ps. These medians follow whichever modes still carry the heat, so more scattering can raise them.", "By frequency, in steps of 25 cm⁻¹ from zero, the shares of the heat are 4, 24, 22, 15, 11, 8, 5, 3 and 3%, with 4% above 225. By branch, counted from the lowest at each wavevector, the first 6 carry 11, 13, 14, 8, 14 and 3%, and the other 30 together 37%.", "These are the 8 modes with the largest shares of the heat on this mesh of 675 wavevectors, each with its number of equivalent wavevectors, its frequency, speed and lifetime, and their joint share: branch 3 at q = (1/15, 0, 0), ×6, 47 cm⁻¹, 5.8 km/s, 67 ps, 7.7%; branch 5 at q = (0, 0, 1/3), ×2, 47 cm⁻¹, 6.5 km/s, 74 ps, 3.7%; branch 5 at q = (0, 1/15, 1/3), ×6, 62 cm⁻¹, 5.7 km/s, 36 ps, 3.4%; branch 5 at q = (1/15, 0, 1/3), ×6, 62 cm⁻¹, 5.7 km/s, 35 ps, 3.4%; branch 1 at q = (1/15, 0, 0), ×6, 20 cm⁻¹, 2.5 km/s, 72 ps, 1.5%; branch 2 at q = (1/15, 0, 0), ×6, 21 cm⁻¹, 2.6 km/s, 64 ps, 1.5%; branch 2 at q = (0, 1/15, 1/3), ×6, 30 cm⁻¹, 3.8 km/s, 34 ps, 1.4%; branch 2 at q = (1/15, 0, 1/3), ×6, 30 cm⁻¹, 3.9 km/s, 32 ps, 1.4%. The modes nearest Γ also stand for the longer waves that the mesh misses, so their shares, and those of the lowest frequencies, depend on the mesh. The four-phonon rates are sampled at random, so the lifetime and share of a mode that is scattered mostly that way can be far off.", "It would be 38% higher without four-phonon scattering, 4% higher with one isotope of each element, and 1% lower by relaxation times, which treat every collision as resisting the flow. Tunnelling between modes gives 5% of it, or 0.77 W/(m K), which is left out of the shares of the heat above. Our own correction for the longest sound waves, which phono3py's mesh samples poorly, gives 11% of the conductivity. In grains of 100 nm, whose walls scatter every phonon, it is 9.70 W/(m K), or 65% as much. That includes 0.76 W/(m K) of tunnelling, which was calculated again with the walls' scattering added to the modes' widths. Of the heat in those grains, tunnelling aside, half is carried below 99 cm⁻¹ and nine tenths below 200, and the lowest three branches carry 29%. With tunnelling, the conductivity within such a grain is 10.3 W/(m K) along a, 10.3 along b and 8.55 along c. Tunnelling isn't calculated again for the mean values without four-phonon scattering and with one isotope of each element, but is held at 0.77 W/(m K).", "By the fitted force constants, the lowest optical mode at Γ is 50 cm⁻¹, moving the atoms mostly perpendicular to c, with 82% of its kinetic energy on Zn (22% on Zn1 and 21% on Zn6) and 18% on O; and the lowest mode of the waves that double the cell, at A, is 26 cm⁻¹, moving the atoms mostly perpendicular to c, with 81% of its kinetic energy on Zn (25% on Zn3 and 25% on Zn5) and 19% on O. Under 40 cm⁻¹ the fit can be off by tens of cm⁻¹, and can hide a weak instability. A mode can be low because its atoms are heavy, so these shares needn't show which atom is held most loosely.", "A separate calculation of its harmonic spectrum, by frozen waves, found no imaginary mode at its own wavevectors."]}, "run_times": {"this_property": ["Drawing of randomly displaced supercells: 1 s on 4 vCPUs (AMD EPYC).", "r²SCAN single point, 90 runs: from 13 s (36 atoms, 10 k-points) to 26 s (60 atoms, 6 k-points) on 4 vCPUs (AMD EPYC), summing to 30 min.", "r²SCAN single point, 32 runs: from 9 s (60 atoms, 10 k-points) to 20 s (36 atoms, 42 k-points) on 16 vCPUs (AMD EPYC), summing to 6.3 min.", "r²SCAN DFPT permittivity and Born charges with their ground state (12 atoms, 200 k-points, 675-point k-mesh for the density and further k-points of its own for the field's response): 65 s on 16 vCPUs (AMD EPYC).", "phono3py and FourPhonon, phonon Boltzmann transport with three-phonon scattering and randomly sampled four-phonon processes, after a fit of force constants to given forces (12 atoms, 675 three-phonon q-points): 3.9 min on 16 vCPUs (AMD EPYC).", "Together these used 5.0 vCPU-hours."]}}